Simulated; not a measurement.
{"formula": "Zn2BeO3", "space_group": "Imm2", "property": "point defect", "of": {"defect": "F on O's site", "site": ["O", "2b", 0, 0.5, 0.298]}, "method": {"name": "r²SCAN supercell at one k-point, searched from several starting structures in PBEsol, corrected for its size, and set against HSE06's band edges", "program": "VASP 6.6.1, with our DFT code for the band edges and the permittivity, and pydefect 0.10.1 for the correction", "known_error": "Twenty donors' levels were 0.15 eV from measured ones on average, but the seven deeper than 0.1 eV were 0.4 off and the worst 1.4; formation energies were 0.5 eV off for Schottky and Frenkel pairs, nearly all in halides, and a like calculation of neutral oxygen vacancies was 0.8 eV off."}, "notes": ["The remaining notes are on the crystal's structure and ground state.", "The gap of an oxide of Zn, Cd, In or tetravalent Sn in r²SCAN is often half the real one."], "caution": "Some of these results are doubtful; see the notes after them.", "values": {"host_band_gap_eV": 3.57, "stable_charges": [1, 0], "transition_levels": [{"charges": "+1/0", "above_valence_band_eV": 3.52, "below_conduction_band_eV": 0.06, "kind": "shallow donor"}], "formation_energy_with_fermi_level_at_valence_band_top_eV": {"+1": -2.34, "0": 1.17}, "formation_energy_with_fermi_level_in_mid_gap_eV": -0.56, "growth_for_these_energies": {"favours_the_defect": "most", "chemical_potentials_from_elements_at_0_K_eV": {"F": -3.91, "O": -3.27}, "in_equilibrium_with": ["the phases into which the crystal would decompose, in its place", "elemental Zn", "solid BeO from the Materials Project", "solid ZnO from the Materials Project", "solid BeF₂ from the Materials Project"]}}, "structure": {"cell": {"a": 2.985, "b": 9.104, "c": 4.371}, "sites": [["Zn", "4d", 0, 0.3382, 0], ["Be", "2a", 0, 0, 0.0028], ["O", "2b", 0, 0.5, 0.298], ["O", "4d", 0, 0.1483, 0.2114]], "relaxed_in": "r²SCAN", "starting_structure": "a calculated one from the Alexandria database"}, "ground_state": {"method": "r²SCAN", "program": "our DFT code", "energy_above_hull_meV_per_atom": 64, "magnetic_order": "none"}, "notes_on_the_results": {"notes": ["Charges from +1 to −1 were calculated, in a supercell of 96 atoms whose images lie 10.6 Å apart. There, at one mean-value k-point, away from Γ, VASP relaxed 13 defect structures with PBEsol, and then, with r²SCAN, the best at each charge that the defect held. A relaxation stops, often at its first step in the second functional, once it is predicted to gain under 4 meV more in the first or 8 meV in the second, and that gain is counted. One that runs out of steps may have up to 50 meV left. The size correction (after Kumagai and Oba) uses a static permittivity of 8.0 to 10.5 by axis. Of two sites it is on the one that is lowest at a charge of +1, by 0.12 eV in PBEsol. Its other charges were started only there, and on another site its levels may differ.", "Aligned by the mean electrostatic potential, HSE06's valence-band top lies 0.93 eV below r²SCAN's, and its conduction-band bottom 0.32 eV above r²SCAN's, whose gap is 2.33 eV with the supercell's settings. Unless it is said below, a deep level stays put while those edges move, so its depth changes by that edge's shift.", "The level (+1/0) is shallow: no deeper state of its electron was found by a search that began in PBEsol, and a hydrogen-like model with a calculated band mass of 0.32 free-electron masses binds it by roughly 0.055 eV.", "At a charge of +1, it has 1 Be at 1.78 Å and 2 Zn at 2.08 Å, where O had 2 Be at 1.74 Å and 2 Zn at 1.97 Å (of which 1 Be is now 2.52 Å away), and lies 0.3 Å off the site.", "These energies put the crystal 64 meV per atom above its competing phases of other formulas, so it is taken as level with them, which narrows the chemical potentials' range or fixes them.", "At a charge of −1 the extra electrons spread widely from each of the search's usual starting structures that settled in PBEsol, whose conduction band lies too low. So four distorted starting structures were relaxed again at a k-point where that band lies 1.07 eV higher. The lowest structure that kept those electrons localised was relaxed in r²SCAN at the usual k-point, but gave no such state there. A DX centre isn't ruled out.", "F₂ and O₂ are taken as no richer than at 1000 K and 1 bar, and all else is at 0 K. With the Fermi level less than 2.34 eV above the valence-band top its energy is below zero, so it would form until it had pushed the Fermi level back. No growth is in equilibrium with so unstable a crystal. Its own atoms' chemical potentials are on average 0.06 eV higher than those that are used, and one element's may be many times that, which would shift the formation energies, but not the levels.", "Only the nearest neighbours are listed, so longer bonds may be left out. HSE06 often makes so wide a gap too narrow, by a few tenths of an eV or, in the widest, by over 2 eV, so levels may lie further from one edge or both than is given, and one just inside the true gap may be missed. The edges' error also passes into the formation energies of charged states, and of those with a shallow or localised carrier."]}, "run_times": {"this_property": ["Our DFT code, r²SCAN single point (6 atoms, 144 k-points): 5 s on 4 vCPUs (Intel Xeon 6975P-C).", "Our DFT code, HSE06 single point (6 atoms, 144 k-points): 10 s on 16 vCPUs (AMD EPYC).", "Our DFT code, r²SCAN single point with band energies (6 atoms, 384 k-points, bands at 4 k-points): 4 s on 4 vCPUs (AMD EPYC).", "Our DFT code, r²SCAN DFPT Γ-point phonons, permittivity and Born charges with their ground state (6 atoms, 243 k-points, further k-points of its own for the field's response): 36 s on 4 vCPUs (Intel Xeon 6975P-C).", "pydefect, finite-size charge corrections, 12 runs: 2 to 3 s each on 4 vCPUs (AMD EPYC), summing to 32 s.", "Its runs, timed or not, include those on the perfect crystal, and any on an element, but not those behind its hull of competing phases."]}}